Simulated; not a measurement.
{"formula": "K2SiAs2", "space_group": "Ibam", "property": "effective masses", "method": {"name": "r²SCAN+rVV10 without spin–orbit coupling or phonons, as the bare bands' conductivity masses, averaged over each edge's carriers at 300 K", "program": "The DFT code and BoltzTraP2 26.3.1", "known_error": "In our tests against HSE06 with spin–orbit coupling, r²SCAN's mean masses were 8% off for the electrons of 12 semiconductors and 13% off for the holes of nine, which were mostly too light."}, "notes": ["A carrier's mass is the harmonic mean over directions.", "The distance to the next band is the least at one k-point, among the states within 0.1 eV of the edge.", "Coordinates of k are in the reciprocal axes of the conventional cell.", "The remaining notes are on the crystal's structure and ground state.", "The gap in r²SCAN+rVV10 is typically 20 to 30% too narrow, by our tests."], "structure": {"cell": {"a": 6.932, "b": 13.216, "c": 6.323}, "sites": [["K", "8j", 0.1629, 0.3563, 0], ["Si", "4a", 0, 0, 0.25], ["As", "8j", 0.1688, 0.101, 0]], "relaxed_in": "r²SCAN+rVV10", "starting_structure": "a calculated one from the Materials Project"}, "values": {"electron_mass_mₑ": 0.83, "electron_masses_by_direction_mₑ": {"along c": 0.54, "along a": 0.83, "along b": 1.8}, "electron_density_of_states_mass_mₑ": 1.5, "effective_density_of_conduction_states_at_300_K_per_cm3": 4.5e+19, "conduction_bottom_at": "near k = (0, 1, 0.38)", "distance_to_the_next_conduction_band_eV": 0.17, "hole_mass_mₑ": 1.0, "hole_masses_by_direction_mₑ": {"along c": 0.44, "along b": 2.1, "along a": 6.2}, "hole_density_of_states_mass_mₑ": 1.6, "effective_density_of_valence_states_at_300_K_per_cm3": 5e+19, "valence_top_at": "zone-boundary point k = (0, 1, 0)", "distance_to_the_next_valence_band_eV": 0.74}, "ground_state": {"method": "r²SCAN+rVV10", "program": "dft", "energy_above_hull_meV_per_atom": 0, "magnetic_order": "none"}, "run_times": {"this_property": ["r²SCAN+rVV10 single point with band energies, 2 runs (10 atoms, 32 k-points): 6 s (bands at 1 k-point) and 12 s (bands at 40 k-points) on 4 vCPUs (AMD EPYC).", "r²SCAN+rVV10 single point with band energies, 5 runs (10 atoms, 32 k-points): from 14 s (bands at 320 k-points) to 16 s (bands at 265 k-points) on 16 vCPUs (AMD EPYC), summing to 74 s.", "BoltzTraP2, band interpolation and Boltzmann transport (10 atoms, 4 bands, 767 irreducible k-points): 15 s on 4 vCPUs (AMD EPYC).", "Together these used 22 vCPU-minutes."]}}